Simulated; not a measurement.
{"material": "amorphous SiO₂/largely crystalline HfO₂ with an oxide layer of Po, at 3.6×10¹⁴ cations/cm²", "family": "thinner and thicker dipole layers between amorphous silica and largely crystalline hafnia", "design": {"dopant": "Po", "codopant": null, "share": 50, "cations": 4}, "added_cations_1e14_per_cm2": {"Po": 3.63}, "method": "Learned potentials made this structure. NEP89 quenched the two films, and PET-MAD relaxed them, and then, with every mass set to 25 u, melted the middle of the stack at 5000 K, held it at 3200 K for 4.5 ps, cooled it to 1400 K in 9 ps and then to 100 K, and relaxed it. r²SCAN at 500 eV (PAW, Γ point, dipole correction) then relaxed it for up to 12 steps, towards 0.12 eV/Å. Atoms tagged 0 stayed where the potentials put them, and those tagged 2 moved as one body. The undoped stacks' and crystalline oxides' values were calculated beforehand in the DFT code, with the same PAW files. A threshold shift is the vacuum step of a blank, which is the same stack with a layer of HfO₂, less this stack's. The blank's layer has as many cations as this one. What HSE06 adds to the blank is taken from a blank with eight. No cell was tested for whether bonds still join the silica to the hafnia.", "check_against_measurements": "At this dose the method failed its check. With La, Al and Y, mean shifts from the blank were 0.165 V off, where predicting no shift gives 0.166, though the three came out in the measured order. From the stack with no layer, which wasn't the check's zero, they were 0.05 V off. The measured values were interpolated or scaled from other doses, and the other elements and quantities are unchecked at this one. No measured shift was compared for Po.", "limits": "There is no silicon channel, gate metal or fixed charge, and the layer was put at the interface by hand. The potentials have no explicit long-range electrostatics. PET-MAD's energies favour large dipoles more than r²SCAN's do, so it probably exaggerates differences between layers. The slab's free faces can set its gap. The melt's height is fixed by an assumed volume for each oxide, which the added thickness mostly repeats.", "note": "This is one small glass. Its step scatters from glass to glass by 0.6 to 1.2 V, depending on the layer, so only the mean of many is a prediction. A state's shares are as the DFT code divides it among the atoms, and another division would give other shares.", "zero_of_the_shifts": "The blank only adds HfO₂ to HfO₂, which should shift nothing, yet its vacuum step lies 0.21 ± 0.05 V from that of the stack with no layer, for an unknown cause. So the zero of these shifts is unsure by about that much, and those from the blank were mostly more negative than the measured ones.", "threshold_shift_of_all_cells_V": {"mean": -0.795, "standard_error": 0.072, "cells": 125, "mean_from_the_stack_with_no_layer": -0.567}, "r2SCAN": {"vacuum_step_hafnia_less_silica_eV": -0.999, "slab_gap_eV": 3.238, "highest_filled_state_shares": {"O": 0.93, "Si": 0.0, "Hf": 0.04, "Po": 0.03}, "lowest_empty_state_shares": {"O": 0.48, "Si": 0.01, "Hf": 0.04, "Po": 0.47}, "threshold_shift_V": 0.012, "largest_force_left_eV_per_angstrom": 0.108, "dopants": {"Po": {"effective_coordination_number": 3.53, "oxygen_bond_angstrom": 2.051, "share_of_its_oxygens_on_Si": 0.36, "share_of_its_oxygens_on_Hf": 0.57}}, "Si_O_Si_bridges": 41, "oxygens_on_one_Si": 14, "O_O_bonds": 0}, "structure_from_the_learned_potentials": {"cell_angstrom": [10.5, 10.5, 28.0], "elements": "O O O O O O Si O O O O Si O Si O O O O O O Si Si O O O Si O O Si Si O O Si O O O Si Si O O O Si O Si O Si O O O O O Si Si Si O O Si Si O Si O Si O Si O O O Si O O O Si O O O Hf O O O Hf Hf Hf O O O Hf Hf O O O O O O O O O O O Hf O O Hf O Hf O Hf O O Hf Hf O O Hf O O Hf Hf Hf O O O O O Hf Hf Hf O O O O O O Hf O O O Hf Hf O O Hf Hf O O O Po Po Po Po O O O O O O O", "tags": "100011010110110101000100011010111101001101001011100110001101101100100010121122221211212212122221111112212112212121122112222121111212211211122212111111111111", "positions_angstrom": [[0.291, 7.046, 10.656], [0.661, 9.747, 8.131], [6.392, 0.08, 5.866], [7.056, 6.276, 7.756], [8.801, 7.446, 12.885], [6.536, 4.462, 9.586], [3.548, 4.322, 8.378], [0.292, 0.46, 13.273], [1.014, 5.761, 5.508], [2.333, 8.644, 10.107], [3.727, 6.896, 11.573], [2.032, 4.522, 5.807], [3.547, 9.29, 12.434], [6.469, 9.32, 9.904], [0.21, 8.219, 6.013], [8.533, 2.096, 9.394], [8.786, 9.761, 6.856], [3.572, 5.41, 9.538], [6.623, 9.384, 8.28], [3.448, 2.837, 9.025], [7.683, 5.137, 8.687], [7.367, 7.336, 12.09], [4.848, 4.446, 7.408], [6.923, 8.059, 5.931], [3.56, 4.6, 5.155], [10.341, 6.03, 9.502], [4.891, 4.419, 11.615], [0.083, 6.417, 7.919], [1.666, 9.953, 9.418], [8.781, 2.547, 7.88], [7.122, 5.709, 11.86], [2.363, 4.601, 11.805], [3.635, 8.453, 11.054], [7.397, 8.216, 10.676], [0.452, 0.403, 5.753], [8.98, 1.004, 11.618], [10.4, 6.648, 6.309], [6.131, 1.59, 6.433], [0.654, 2.575, 11.651], [6.27, 7.973, 13.044], [1.228, 3.154, 5.358], [0.831, 4.145, 11.417], [7.602, 1.926, 6.993], [0.953, 1.858, 6.319], [0.535, 4.568, 9.877], [5.069, 4.354, 5.802], [8.744, 5.807, 9.686], [4.942, 8.905, 10.22], [7.032, 2.852, 11.481], [2.431, 1.623, 6.928], [10.278, 2.245, 7.373], [0.094, 1.051, 11.784], [7.79, 1.578, 10.725], [3.51, 1.493, 8.121], [5.62, 2.829, 5.482], [5.017, 1.381, 7.587], [0.642, 10.359, 18.278], [6.474, 4.393, 11.204], [8.871, 6.285, 5.823], [3.636, 5.351, 11.146], [0.852, 0.247, 10.582], [7.275, 6.494, 6.164], [0.447, 6.251, 14.954], [4.178, 6.422, 16.276], [2.263, 4.556, 7.419], [8.531, 4.134, 7.748], [6.735, 0.372, 10.437], [10.399, 9.663, 6.685], [6.222, 5.468, 5.409], [3.064, 0.186, 8.93], [4.258, 7.213, 14.898], [7.186, 9.444, 6.745], [0.621, 6.763, 18.815], [4.071, 10.228, 22.833], [7.948, 0.354, 15.447], [9.305, 8.14, 18.756], [9.307, 2.581, 20.831], [7.567, 7.787, 22.787], [7.573, 10.23, 22.835], [5.818, 3.828, 22.415], [5.645, 2.886, 18.778], [7.57, 1.17, 21.31], [4.072, 1.45, 19.121], [0.638, 1.336, 18.965], [4.068, 2.535, 22.782], [2.323, 3.042, 18.699], [4.073, 6.415, 21.309], [9.32, 0.051, 21.021], [9.092, 7.109, 17.038], [4.067, 4.978, 22.841], [0.612, 9.165, 19.373], [2.313, 2.574, 20.83], [0.573, 4.974, 22.845], [9.315, 7.828, 20.829], [5.822, 0.052, 21.018], [7.548, 1.497, 19.209], [5.61, 2.953, 13.986], [3.011, 2.122, 16.796], [7.63, 5.617, 17.36], [4.033, 9.267, 18.727], [9.438, 4.657, 17.346], [5.822, 9.08, 22.407], [5.816, 2.578, 20.827], [7.022, 2.598, 15.309], [7.568, 4.979, 22.845], [9.28, 3.106, 18.716], [1.597, 4.192, 16.952], [0.563, 2.532, 22.785], [9.317, 3.829, 22.419], [5.76, 8.133, 18.706], [5.822, 5.299, 21.025], [4.05, 4.025, 18.797], [7.57, 6.418, 21.315], [2.726, 6.845, 17.015], [1.985, 9.983, 17.463], [2.324, 9.077, 22.408], [0.574, 6.412, 21.312], [7.625, 0.287, 17.574], [3.926, 9.947, 15.476], [2.329, 7.824, 20.823], [7.562, 2.536, 22.788], [4.077, 7.785, 22.781], [9.321, 5.302, 21.033], [2.461, 7.986, 18.736], [4.07, 1.166, 21.307], [0.456, 5.899, 16.894], [7.627, 9.229, 18.939], [4.082, 6.864, 19.298], [5.737, 0.24, 13.592], [0.578, 7.783, 22.779], [3.082, 1.849, 13.912], [2.321, 5.296, 21.022], [9.321, 9.081, 22.413], [5.977, 1.803, 16.999], [7.553, 6.735, 19.155], [0.571, 10.224, 22.838], [4.756, 8.929, 13.991], [4.07, 0.211, 17.225], [8.814, 2.575, 14.297], [2.318, 0.048, 21.019], [0.569, 1.164, 21.312], [2.319, 3.828, 22.415], [7.039, 4.409, 15.921], [5.822, 7.827, 20.823], [5.921, 9.707, 17.273], [2.761, 3.526, 15.321], [0.23, 6.904, 12.892], [4.681, 1.668, 12.73], [9.836, 1.091, 15.129], [5.612, 6.729, 17.139], [0.575, 3.845, 19.219], [4.218, 4.792, 16.007], [8.914, 2.02, 17.057], [9.701, 9.981, 17.542], [7.36, 4.067, 18.708], [10.387, 4.933, 12.496]]}, "structure_after_r2SCAN": {"cell_angstrom": [10.5, 10.5, 28.0], "elements": "O O O O O O Si O O O O Si O Si O O O O O O Si Si O O O Si O O Si Si O O Si O O O Si Si O O O Si O Si O Si O O O O O Si Si Si O O Si Si O Si O Si O Si O O O Si O O O Si O O O Hf O O O Hf Hf Hf O O O Hf Hf O O O O O O O O O O O Hf O O Hf O Hf O Hf O O Hf Hf O O Hf O O Hf Hf Hf O O O O O Hf Hf Hf O O O O O O Hf O O O Hf Hf O O Hf Hf O O O Po Po Po Po O O O O O O O", "tags": "100011010110110101000100011010111101001101001011100110001101101100100010121122221211212212122221111112212112212121122112222121111212211211122212111111111111", "positions_angstrom": [[0.323, 7.04, 10.611], [0.661, 9.747, 8.131], [6.392, 0.08, 5.866], [7.056, 6.276, 7.756], [8.858, 7.425, 12.858], [6.539, 4.454, 9.582], [3.548, 4.322, 8.378], [0.306, 0.374, 13.204], [1.014, 5.761, 5.508], [2.359, 8.569, 9.988], [3.691, 6.867, 11.571], [2.032, 4.522, 5.807], [3.47, 9.274, 12.337], [6.482, 9.298, 9.901], [0.21, 8.219, 6.013], [8.535, 2.094, 9.393], [8.786, 9.761, 6.856], [3.596, 5.41, 9.532], [6.623, 9.384, 8.28], [3.448, 2.837, 9.025], [7.683, 5.137, 8.687], [7.425, 7.32, 12.066], [4.848, 4.446, 7.408], [6.923, 8.059, 5.931], [3.56, 4.6, 5.155], [10.351, 6.01, 9.487], [4.92, 4.42, 11.619], [0.083, 6.417, 7.919], [1.686, 9.913, 9.388], [8.781, 2.547, 7.88], [7.17, 5.688, 11.849], [2.393, 4.522, 11.762], [3.622, 8.405, 10.988], [7.442, 8.205, 10.65], [0.452, 0.403, 5.753], [8.985, 0.941, 11.574], [10.4, 6.648, 6.309], [6.131, 1.59, 6.433], [0.632, 2.532, 11.604], [6.307, 7.946, 12.995], [1.228, 3.154, 5.358], [0.842, 4.104, 11.392], [7.602, 1.926, 6.993], [0.953, 1.858, 6.319], [0.543, 4.547, 9.856], [5.069, 4.354, 5.802], [8.754, 5.794, 9.684], [4.967, 8.832, 10.204], [7.044, 2.834, 11.478], [2.431, 1.623, 6.928], [10.278, 2.245, 7.373], [0.1, 0.997, 11.732], [7.791, 1.55, 10.713], [3.51, 1.493, 8.121], [5.62, 2.829, 5.482], [5.017, 1.381, 7.587], [0.797, 10.523, 18.075], [6.501, 4.384, 11.198], [8.871, 6.285, 5.823], [3.65, 5.322, 11.138], [0.875, 0.178, 10.563], [7.275, 6.494, 6.164], [0.606, 6.338, 14.829], [4.327, 6.492, 16.153], [2.263, 4.556, 7.419], [8.531, 4.134, 7.748], [6.72, 0.359, 10.416], [10.399, 9.663, 6.685], [6.222, 5.468, 5.409], [3.064, 0.186, 8.93], [4.253, 7.18, 14.715], [7.186, 9.444, 6.745], [0.762, 6.923, 18.638], [4.224, 10.403, 22.616], [8.125, 0.41, 15.254], [9.465, 8.31, 18.544], [9.461, 2.757, 20.615], [7.721, 7.963, 22.571], [7.726, 10.406, 22.619], [5.972, 4.004, 22.199], [5.767, 3.072, 18.583], [7.723, 1.346, 21.094], [4.231, 1.608, 18.913], [0.783, 1.51, 18.739], [4.222, 2.71, 22.566], [2.47, 3.18, 18.476], [4.227, 6.591, 21.093], [9.474, 0.227, 20.805], [9.286, 7.266, 16.832], [4.221, 5.154, 22.624], [0.767, 9.339, 19.175], [2.467, 2.75, 20.614], [0.727, 5.15, 22.629], [9.469, 8.004, 20.613], [5.976, 0.228, 20.802], [7.728, 1.691, 18.997], [5.552, 2.913, 14.024], [3.286, 2.255, 16.591], [7.798, 5.827, 17.115], [4.168, 9.424, 18.536], [9.557, 4.802, 17.137], [5.976, 9.256, 22.191], [5.97, 2.754, 20.611], [7.212, 2.836, 15.179], [7.722, 5.155, 22.628], [9.385, 3.276, 18.498], [1.719, 4.182, 16.575], [0.717, 2.708, 22.569], [9.471, 4.005, 22.203], [5.915, 8.312, 18.515], [5.975, 5.475, 20.809], [4.155, 4.186, 18.65], [7.724, 6.594, 21.099], [2.857, 6.89, 16.879], [2.128, 10.162, 17.249], [2.477, 9.253, 22.192], [0.728, 6.588, 21.096], [7.762, 0.453, 17.371], [4.044, 9.972, 15.335], [2.483, 8.0, 20.607], [7.716, 2.712, 22.572], [4.231, 7.961, 22.564], [9.475, 5.478, 20.816], [2.61, 8.132, 18.543], [4.223, 1.342, 21.091], [0.654, 5.948, 16.763], [7.792, 9.409, 18.734], [4.246, 7.032, 19.079], [5.746, 0.187, 13.332], [0.732, 7.959, 22.563], [3.042, 1.829, 13.774], [2.475, 5.472, 20.806], [9.474, 9.257, 22.196], [6.17, 1.994, 16.815], [7.715, 6.917, 18.921], [0.725, 10.4, 22.622], [4.754, 8.919, 13.839], [4.213, 0.346, 17.035], [8.927, 2.667, 14.062], [2.472, 0.224, 20.803], [0.723, 1.34, 21.096], [2.473, 4.004, 22.199], [7.251, 4.687, 15.586], [5.976, 8.003, 20.607], [6.063, 9.891, 17.099], [3.114, 3.631, 15.113], [0.286, 6.916, 12.818], [4.673, 1.675, 12.66], [9.943, 1.22, 14.958], [5.765, 6.94, 16.924], [0.732, 4.046, 18.908], [4.479, 4.865, 16.019], [8.956, 2.245, 16.794], [9.859, 10.178, 17.335], [7.466, 4.258, 18.44], [10.444, 4.935, 12.47]]}, "run_times": ["melt and quench of 2 cells with the learned potential PET-MAD, 64 runs (156 atoms): 1,996 to 5,693 s each on 4 vCPUs (AMD EPYC, Intel Xeon).", "r²SCAN relaxation, 128 runs (156 atoms): 351 to 2,498 s each on 16 vCPUs (AMD EPYC, Intel Xeon).", "HSE06 single point, 4 runs (156 atoms): 860 to 1,402 s each on 16 vCPUs (AMD EPYC, Intel Xeon)."]}